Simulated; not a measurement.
{"formula": "Bi3In5S12", "space_group": "C2/m", "property": "point defect", "of": {"defect": "Bi on In's site", "site": ["In", "2c", 0, 0, 0.5]}, "method": {"name": "HSE06 supercell at one k-point, with the atoms held where r²SCAN left them after a search in PBEsol, and corrected for its size", "program": "VASP 6.6.1, with our DFT code for the band gap and the permittivities, and pydefect 0.10.1 for the correction"}, "notes": ["Only the nearest neighbours are listed, so longer bonds may be left out.", "The remaining notes are on the crystal's structure and ground state.", "With spin–orbit coupling a gap in r²SCAN is usually too narrow, so it needn't be nearer the real one than the gap without."], "caution": "Some of these results are doubtful; see the notes after them.", "structure": {"cell": {"a": 33.42, "b": 3.893, "c": 14.465, "beta": 90.37}, "sites": [["Bi", "4i", 0.1344, 0, 0.4855], ["Bi", "4i", 0.3228, 0, 0.7698], ["Bi", "4i", 0.447, 0, 0.2903], ["In", "2a", 0, 0, 0], ["In", "2c", 0, 0, 0.5], ["In", "4i", 0.0699, 0, 0.22], ["In", "4i", 0.2179, 0, 0.9161], ["In", "4i", 0.3264, 0, 0.2799], ["In", "4i", 0.4022, 0, 0.0058], ["S", "4i", 0.0057, 0, 0.3186], ["S", "4i", 0.0621, 0, 0.9013], ["S", "4i", 0.1144, 0, 0.6816], ["S", "4i", 0.1251, 0, 0.1028], ["S", "4i", 0.1931, 0, 0.3483], ["S", "4i", 0.2217, 0, 0.7372], ["S", "4i", 0.2277, 0, 0.0902], ["S", "4i", 0.3185, 0, 0.459], ["S", "4i", 0.3376, 0, 0.1016], ["S", "4i", 0.397, 0, 0.6897], ["S", "4i", 0.4473, 0, 0.473], ["S", "4i", 0.4661, 0, 0.8947]], "relaxed_in": "r²SCAN", "starting_structure": "a calculated one from the Materials Project"}, "values": {"host_band_gap_eV": 2.09, "stable_charges": [0], "further_charges_may_be_stable": true, "transition_levels": []}, "ground_state": {"method": "r²SCAN", "program": "our DFT code", "energy_above_hull_meV_per_atom": 10, "magnetic_order": "none"}, "notes_on_the_results": {"notes": ["Charges from +2 to 0 were calculated, in a supercell of 120 atoms whose images lie 11.7 Å apart. There, at one mean-value k-point, away from Γ, VASP relaxed twelve defect structures with PBEsol, and then, with r²SCAN, the best at each charge that the defect held. A relaxation stops, often at its first step in the second functional, once it is predicted to gain under 4 meV more in the first or 8 meV in the second, and that gain is counted. One that runs out of steps may have up to 50 meV left. The size correction (after Kumagai and Oba) uses a static permittivity of 28 to 63 by axis. Of three sites it is on the one that is lowest at a charge of +2, by 0.01 and 0.01 eV in PBEsol. Its other charges were started only there, and on another site its levels may differ. Of the ten sites that In has, only three were calculated.", "VASP then ran HSE06 on one of the defect's structures and on the perfect cell, with the atoms held. Those are the states that were stable in r²SCAN or might become so, and the hybrid hasn't tested any other charge. The valence-band top is the perfect cell's highest level, moved by r²SCAN's step from its k-point to the true top, and the gap of 2.1 eV is HSE06's by our DFT code. These values leave out spin–orbit coupling, which narrows the ground state's gap by 0.12 eV.", "The defect is neutral at every Fermi level, with no level found in the gap. No positive state was found to be stable in the gap. No negative state was found to be stable in the gap.", "Counting from the valence-band top, the study from r²SCAN's energies, in the same gap, has no level in the gap.", "At a charge of 0, it has 6 S at 2.78 to 2.81 Å, where In had 6 S at 2.65 Å.", "No run was made at a negative charge, since the search stops where PBEsol shows no level of the defect's own for more electrons, so such a state isn't ruled out.", "The remaining notes are on the crystal's structure and ground state.", "The crystal's relaxation began in space group P1 with 40 atoms in the primitive cell, and ended within 0.03 Å of the higher symmetry of space group C2/m.", "The ground state's band edges weren't searched for again with spin–orbit coupling, so its gap with that may be too wide.", "Spin–orbit coupling narrows the gap in r²SCAN little, if at all. In our tests on such compounds of Pb, Bi or Po, that gap was typically 20 to 30% narrower than HSE06's, which may itself be too wide."], "on_the_method": {"known_error": "This sort of defect wasn't checked systematically, but donors' levels deeper than 0.1 eV were 0.3 eV from measured ones on average, and anion vacancies' 0.5 eV."}}, "run_times": {"this_property": ["Our DFT code, r²SCAN single point, 2 runs (40 atoms): 12 s (10 k-points) and 76 s (48 k-points) on 16 vCPUs (Intel Xeon).", "Our DFT code, HSE06 single point with band energies (40 atoms, 6 k-points, bands at 4 k-points): 5.5 min on 32 vCPUs (Intel Xeon).", "Our DFT code, r²SCAN single point with band energies (40 atoms, 20 k-points, bands at 4 k-points): 17 s on 16 vCPUs (AMD EPYC).", "Our DFT code, r²SCAN DFPT Γ-point phonons, permittivity and Born charges with their ground state (40 atoms, 20 k-points, further k-points of its own for the field's response): 21 min on 16 vCPUs (Intel Xeon).", "Our DFT code, r²SCAN DFPT Γ-point phonons with their ground state (40 atoms, 64 k-points): 74 min on 16 vCPUs (Intel Xeon).", "pydefect, finite-size charge corrections, 7 runs: 2 to 5 s each on 4 vCPUs (AMD EPYC), summing to 21 s.", "Its runs, timed or not, include those on the perfect crystal, and the semilocal search for the defect's structures."]}}